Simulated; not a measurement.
{"material": "YSe on ZnO(0001)", "family": "contacts to zinc oxide and gallium oxide", "design": {"semiconductor": "ZnO", "face": "(0001)", "contact": "YSe"}, "name": "YSe on ZnO(0001)", "semiconductor": "ZnO", "semiconductor_face": "(0001)", "contact": "YSe", "contact_structure": "relaxed from COD 1538958", "contact_space_group": "Fm-3m", "spin": "none, so any magnetic order is left out", "terminating_element": null, "segregated_element": null, "method": "Periodic cells of alternating semiconductor and contact, each with two interfaces and its own orientation of the contact, which takes the strain. The learned potential PET-MAD chose each cell's endings and arrangement. Our DFT code then relaxed all but the semiconductor's middle in r²SCAN (PAW, 480 eV). A barrier joins r²SCAN's Fermi level to the bulk's HSE06 band edges through the electrostatic potential in that middle, with spin–orbit coupling in the valence edge. It is the named face's, and the interface energy is the mean of that face's and the opposite one's. The interface energy is against the bulk semiconductor and the strained contact, whose strain energy is the learned potential's, at the chemical potentials given, which are in the middle of any range that is left free, and against the pure element for any added atoms. That with no reservoir has each cell at the potentials that favour it least, of those that the two crystals allow. A relaxation has settled once its forces are under 0.12 eV/Å and the next step promises under 0.03 eV, or once they are under 0.35 eV/Å and two steps have gained under 0.03 eV.", "check_against_measurements": {"summary": "This method failed its comparison with measurements on such contacts. Against published electron barriers of 28 contacts on ZnO and β-Ga₂O₃, it was 0.57 eV off (root mean square), and 0.28 eV too low on average. The difference between two contacts was 0.75 eV off, which is worse than the 0.25 eV of predicting none, as it makes barriers vary with the metal far more than measured ones do. Compounds and interface energies are unchecked. That comparison came before the search was made to favour stoichiometric faces, and a rerun of most of its cases was still worse than predicting none. The calculated gaps of ZnO and β-Ga₂O₃ are only 2.50 and 4.19 eV, against a measured 3.35 (as quoted in Allen's thesis, University of Canterbury, 2008) and 4.88 (as quoted by Mock et al., Physical Review B 96, 245205, 2017), so hole barriers are probably too low. So these values are this method's, and aren't known to be a real contact's.", "properties": {}}, "notes": ["on this polar face the barrier is rough, as the potential's slope in the semiconductor's middle is followed in a straight line to the face", "every interface is clean and at 0 K; the search lets the outer 3 to 4 Å of each crystal mix, which for a reactive metal can take up most or all of the contact, as that may be only 11 Å thick", "the search is short and can miss the lowest arrangement, and the barriers have no image lowering or band bending", "the k-mesh is shifted to leave out the zone's centre, so states at a band's very edge aren't sampled; a negative barrier means that the Fermi level lies in the band, and its size is rough", "VASP supplied the band edges' small steps from the k-mesh to the true extrema, and the spin–orbit shift", "in choosing the cells, any more or less O than a stoichiometric face has was priced at whichever end of the semiconductor's range of chemical potentials favours it least", "the search could add or remove outer atoms, so the element that meets the contact needn't be the one that usually ends this face"], "caution": "Some of these results are doubtful; see the notes after them.", "electron_barrier_eV": 0.19, "hole_barrier_eV": 2.31, "hse06_band_gap_eV": 2.5, "interface_energy_J_per_m2": -2.75, "interface_energy_with_no_reservoir_J_per_m2": -0.88, "values_are": "means over the cells", "cells_without_a_result": 0, "barrier_standard_error_eV": 0.19, "barrier_standard_error_is": "from the 0.27 eV by which such a contact's cells usually scatter", "chemical_potentials_against_the_elements_eV": {"Zn": -1.64, "O": -1.64, "Y": -2.03, "Se": -2.03}, "cells": [{"contact_face": "(100)", "contact_strains_percent": [-2.6, -6.3], "area_angstrom2": 45.4, "formula": "O44Se15Y16Zn39", "electron_barrier_eV": 0.23, "hole_barrier_eV": 2.27, "interface_energy_J_per_m2": -2.98, "rough_electron_barrier_at_the_opposite_face_eV": -0.88, "depth_of_the_deepest_atom_whose_bonding_differs_from_the_bulks_angstrom": 5.6, "k_mesh": [6, 4, 1], "largest_force_eV_per_angstrom": 0.089, "relaxation_settled": true, "thickest_mixed_layer_angstrom": 1.9, "contact_atoms": 31, "contact_atoms_over_3.6_angstrom_from_the_semiconductors": 17, "structure_from_the_learned_potential": {"lattice_angstrom": [[0.0, 5.61, 0.0], [-8.097, -2.805, 0.0], [-0.158, -1.366, 40.407]], "species": ["Se", "Se", "Se", "Y", "Y", "Se", "Se", "Se", "Y", "Y", "O", "O", "O", "Y", "O", "O", "Zn", "Zn", "Zn", "Zn", "O", "O", "O", "O", "O", "Zn", "Zn", "Zn", "Zn", "Zn", "O", "O", "O", "O", "O", "Zn", "Zn", "Zn", "Zn", "Zn", "O", "O", "O", "O", "O", "Zn", "Zn", "Zn", "Zn", "Zn", "O", "O", "O", "O", "O", "Zn", "Zn", "Zn", "Zn", "Zn", "O", "O", "O", "O", "O", "Zn", "Zn", "Zn", "Zn", "Zn", "O", "O", "O", "O", "O", "Zn", "Zn", "Zn", "Zn", "Zn", "Zn", "Zn", "Zn", "Zn", "Zn", "O", "O", "O", "O", "O", "Y", "Y", "O", "O", "O", "O", "Y", "Y", "Y", "Se", "Se", "Se", "Y", "Y", "Y", "Se", "Se", "Se", "Y", "Y", "Y", "Se", "Se", "Se"], "cartesian_positions_angstrom": [[-2.346, 0.208, -17.167], [-7.598, 0.263, -16.962], [-5.207, 2.989, -16.92], [-4.897, 0.188, -16.008], [-7.928, -2.511, -15.922], [-0.783, 4.416, -13.785], [-3.776, 1.322, -13.718], [-6.245, -1.212, -13.708], [-3.292, 4.04, -12.583], [-6.345, 1.717, -12.546], [-1.92, 2.916, -11.014], [-4.904, 2.896, -10.938], [-3.203, -0.148, -10.807], [-0.008, 1.925, -10.679], [-7.879, 2.602, -10.778], [-6.284, 0.298, -10.749], [-3.349, 1.751, -10.277], [-1.52, 4.68, -10.13], [-4.868, -0.897, -10.048], [-6.295, 2.026, -9.74], [-0.004, 1.884, -8.402], [-3.25, 1.848, -8.282], [-1.594, 4.682, -8.188], [-4.879, -0.947, -8.124], [-6.456, 1.89, -7.893], [-1.624, 2.784, -7.591], [-3.228, 0.005, -7.522], [-0.039, 0.074, -7.487], [-6.534, -0.055, -7.479], [-4.749, 2.81, -7.41], [-6.497, -0.011, -5.538], [-3.234, 0.002, -5.57], [-4.831, 2.81, -5.484], [-0.019, 0.021, -5.545], [-1.617, 2.8, -5.629], [-0.022, 1.879, -4.877], [-4.858, -0.914, -4.884], [-6.485, 1.876, -4.904], [-1.626, 4.657, -4.902], [-3.207, 1.86, -4.882], [0.0, 1.87, -2.929], [-4.858, -0.935, -2.929], [-6.478, 1.87, -2.929], [-1.619, 4.675, -2.929], [-3.239, 1.87, -2.929], [-6.478, 0.0, -2.296], [-3.239, 0.0, -2.296], [-4.858, 2.805, -2.296], [0.0, 0.0, -2.296], [-1.619, 2.805, -2.296], [-6.478, 0.0, -0.316], [-3.239, 0.0, -0.316], [-4.858, 2.805, -0.316], [0.0, 0.0, -0.316], [-1.619, 2.805, -0.316], [0.0, 1.87, 0.316], [-4.858, -0.935, 0.316], [-6.478, 1.87, 0.316], [-1.619, 4.675, 0.316], [-3.239, 1.87, 0.316], [0.0, 1.87, 2.296], [-4.858, -0.935, 2.296], [-6.478, 1.87, 2.296], [-1.619, 4.675, 2.296], [-3.239, 1.87, 2.296], [-6.478, 0.0, 2.929], [-3.239, 0.0, 2.929], [-4.858, 2.805, 2.929], [0.0, 0.0, 2.929], [-1.619, 2.805, 2.929], [-6.46, 0.012, 4.952], [-3.26, -0.011, 4.906], [-4.839, 2.845, 4.986], [-0.002, 0.006, 4.974], [-1.641, 2.751, 4.91], [0.003, 1.904, 5.411], [-4.825, -0.864, 5.77], [-6.451, 1.881, 5.434], [-1.753, 4.582, 5.633], [-3.238, 1.83, 5.573], [-0.378, 5.436, 7.342], [-4.968, 3.04, 7.627], [-6.282, -0.128, 7.831], [-1.591, 3.193, 7.893], [-3.374, -0.039, 7.93], [-6.617, 1.862, 7.852], [-8.145, -1.1, 8.053], [-3.281, 1.973, 7.674], [-2.327, 4.558, 9.295], [-5.53, -1.422, 9.307], [-7.27, -2.369, 9.935], [-3.81, 3.567, 10.514], [-5.684, 2.238, 11.494], [-2.666, 2.116, 11.716], [-7.739, -1.24, 11.74], [-4.576, -0.935, 12.169], [-4.242, 1.016, 12.713], [-1.07, 2.596, 12.991], [-6.24, 3.608, 13.115], [-1.135, 0.154, 14.4], [-6.566, 0.47, 14.556], [-3.755, 3.017, 14.749], [-7.858, 1.694, 16.842], [-5.149, -1.146, 16.915], [-2.479, 1.621, 16.862], [-7.865, -1.127, 17.625], [-2.443, 4.452, 17.636], [-5.178, 1.65, 17.737], [-5.134, 1.651, 20.741], [-2.451, 4.464, 20.564], [-7.875, -1.142, 20.696], [-2.46, 1.657, 20.028], [-7.832, 1.665, 20.095], [-5.177, -1.155, 20.102]]}, "structure_relaxed_in_r2scan": {"lattice_angstrom": [[0.0, 5.61, 0.0], [-8.097, -2.805, 0.0], [-0.168, -1.325, 40.486]], "species": ["Se", "Se", "Se", "Y", "Y", "Se", "Se", "Se", "Y", "Y", "O", "O", "O", "Y", "O", "O", "Zn", "Zn", "Zn", "Zn", "O", "O", "O", "O", "O", "Zn", "Zn", "Zn", "Zn", "Zn", "O", "O", "O", "O", "O", "Zn", "Zn", "Zn", "Zn", "Zn", "O", "O", "O", "O", "O", "Zn", "Zn", "Zn", "Zn", "Zn", "O", "O", "O", "O", "O", "Zn", "Zn", "Zn", "Zn", "Zn", "O", "O", "O", "O", "O", "Zn", "Zn", "Zn", "Zn", "Zn", "O", "O", "O", "O", "O", "Zn", "Zn", "Zn", "Zn", "Zn", "Zn", "Zn", "Zn", "Zn", "Zn", "O", "O", "O", "O", "O", "Y", "Y", "O", "O", "O", "O", "Y", "Y", "Y", "Se", "Se", "Se", "Y", "Y", "Y", "Se", "Se", "Se", "Y", "Y", "Y", "Se", "Se", "Se"], "cartesian_positions_angstrom": [[-2.282, 0.184, -17.173], [-7.549, 0.259, -16.985], [-5.144, 2.987, -16.964], [-4.828, 0.189, -16.089], [-7.868, -2.512, -15.991], [-0.684, 4.437, -13.788], [-3.701, 1.354, -13.76], [-6.112, -1.22, -13.743], [-3.214, 4.097, -12.638], [-6.248, 1.686, -12.554], [-1.946, 2.929, -11.022], [-4.944, 2.857, -10.92], [-3.216, -0.144, -10.824], [-0.038, 1.92, -10.715], [-7.916, 2.599, -10.768], [-6.301, 0.277, -10.771], [-3.373, 1.763, -10.287], [-1.549, 4.678, -10.113], [-4.875, -0.923, -10.082], [-6.359, 1.994, -9.743], [-0.022, 1.888, -8.439], [-3.264, 1.849, -8.294], [-1.612, 4.683, -8.178], [-4.894, -0.952, -8.149], [-6.472, 1.888, -7.893], [-1.632, 2.781, -7.593], [-3.254, 0.008, -7.53], [-0.053, 0.085, -7.49], [-6.548, -0.062, -7.489], [-4.765, 2.811, -7.42], [-6.505, -0.016, -5.542], [-3.246, 0.0, -5.572], [-4.84, 2.807, -5.488], [-0.028, 0.019, -5.543], [-1.625, 2.797, -5.627], [-0.03, 1.879, -4.878], [-4.867, -0.918, -4.886], [-6.494, 1.873, -4.909], [-1.636, 4.657, -4.906], [-3.216, 1.859, -4.886], [0.0, 1.87, -2.929], [-4.858, -0.935, -2.929], [-6.478, 1.87, -2.929], [-1.619, 4.675, -2.929], [-3.239, 1.87, -2.929], [-6.478, 0.0, -2.296], [-3.239, 0.0, -2.296], [-4.858, 2.805, -2.296], [0.0, 0.0, -2.296], [-1.619, 2.805, -2.296], [-6.478, 0.0, -0.316], [-3.239, 0.0, -0.316], [-4.858, 2.805, -0.316], [0.0, 0.0, -0.316], [-1.619, 2.805, -0.316], [0.0, 1.87, 0.316], [-4.858, -0.935, 0.316], [-6.478, 1.87, 0.316], [-1.619, 4.675, 0.316], [-3.239, 1.87, 0.316], [0.0, 1.87, 2.296], [-4.858, -0.935, 2.296], [-6.478, 1.87, 2.296], [-1.619, 4.675, 2.296], [-3.239, 1.87, 2.296], [-6.478, 0.0, 2.929], [-3.239, 0.0, 2.929], [-4.858, 2.805, 2.929], [0.0, 0.0, 2.929], [-1.619, 2.805, 2.929], [-6.484, 0.119, 4.866], [-3.275, 0.061, 4.946], [-4.767, 2.941, 4.904], [-0.026, 0.084, 4.852], [-1.658, 2.872, 4.953], [0.002, 1.964, 5.206], [-4.9, -0.803, 5.806], [-6.405, 1.997, 5.509], [-1.71, 4.734, 5.734], [-3.238, 1.904, 5.703], [0.146, 5.093, 7.351], [-5.266, 2.502, 7.602], [-6.014, -0.303, 8.025], [-1.103, 2.955, 8.68], [-2.305, 0.151, 8.091], [-7.355, 0.955, 8.925], [-8.621, -1.699, 8.61], [-3.352, 1.87, 7.807], [-2.128, 4.362, 9.584], [-5.661, -1.966, 9.232], [-7.437, -2.772, 10.139], [-3.852, 3.351, 10.425], [-5.61, 2.081, 11.682], [-2.647, 2.015, 11.756], [-7.745, -1.413, 11.899], [-4.567, -0.998, 12.033], [-4.16, 0.882, 12.789], [-1.036, 2.52, 12.989], [-6.128, 3.563, 13.143], [-1.166, 0.179, 14.551], [-6.512, 0.422, 14.642], [-3.702, 3.036, 14.785], [-7.837, 1.712, 16.856], [-5.116, -1.118, 16.942], [-2.451, 1.658, 16.926], [-7.826, -1.112, 17.687], [-2.418, 4.484, 17.698], [-5.162, 1.683, 17.771], [-5.118, 1.685, 20.742], [-2.429, 4.496, 20.608], [-7.85, -1.108, 20.72], [-2.435, 1.69, 20.115], [-7.818, 1.697, 20.248], [-5.147, -1.12, 20.244]]}}, {"contact_face": "(111)", "contact_strains_percent": [5.2, 5.2], "area_angstrom2": 63.6, "formula": "O63Se16Y18Zn56", "electron_barrier_eV": 0.15, "hole_barrier_eV": 2.35, "interface_energy_J_per_m2": -2.53, "rough_electron_barrier_at_the_opposite_face_eV": -0.22, "depth_of_the_deepest_atom_whose_bonding_differs_from_the_bulks_angstrom": 5.2, "k_mesh": [4, 4, 1], "largest_force_eV_per_angstrom": 0.097, "relaxation_settled": true, "thickest_mixed_layer_angstrom": 2.0, "contact_atoms": 34, "contact_atoms_over_3.6_angstrom_from_the_semiconductors": 17, "structure_from_the_learned_potential": {"lattice_angstrom": [[-1.619, 8.415, 0.0], [-6.478, -5.61, 0.0], [-0.543, 0.445, 36.729]], "species": ["Se", "Se", "Se", "Se", "Se", "Se", "Se", "O", "Y", "Y", "O", "Y", "Y", "O", "O", "Se", "O", "O", "O", "O", "Zn", "Zn", "Zn", "Zn", "Zn", "Zn", "Zn", "O", "O", "O", "O", "O", "O", "O", "Zn", "Zn", "Zn", "Zn", "Zn", "Zn", "Zn", "O", "O", "O", "O", "O", "O", "O", "Zn", "Zn", "Zn", "Zn", "Zn", "Zn", "Zn", "O", "O", "O", "O", "O", "O", "O", "Zn", "Zn", "Zn", "Zn", "Zn", "Zn", "Zn", "O", "O", "O", "O", "O", "O", "O", "Zn", "Zn", "Zn", "Zn", "Zn", "Zn", "Zn", "O", "O", "O", "O", "O", "O", "O", "Zn", "Zn", "Zn", "Zn", "Zn", "Zn", "Zn", "O", "O", "O", "O", "O", "O", "O", "Zn", "Zn", "Zn", "Zn", "Zn", "Zn", "Zn", "Zn", "Zn", "Zn", "Zn", "Zn", "O", "O", "Zn", "O", "O", "O", "O", "Zn", "Y", "Y", "O", "Y", "O", "O", "O", "O", "O", "O", "Y", "Y", "Y", "Se", "Se", "Se", "Se", "Y", "Y", "Y", "Y", "Se", "Se", "Se", "Se", "Y", "Y", "Y", "Y"], "cartesian_positions_angstrom": [[-4.6, -3.774, -18.021], [-1.8, 1.89, -17.809], [-4.994, -0.106, -17.777], [-4.412, -1.986, -14.586], [-0.243, 0.545, -14.934], [-4.614, 2.865, -15.641], [-1.827, 5.466, -15.909], [-6.342, 1.392, -13.077], [-4.726, 0.05, -12.67], [-1.848, 6.235, -12.989], [-3.092, 1.047, -13.521], [-1.322, 2.086, -12.721], [-5.943, 3.556, -13.041], [-1.567, 4.232, -12.314], [-5.853, -4.11, -11.833], [-2.941, -2.03, -11.507], [-1.754, 1.271, -10.683], [-4.848, 0.442, -10.54], [-1.504, 6.676, -10.776], [-4.9, 3.031, -10.98], [-6.5, -3.351, -10.096], [-1.159, 4.675, -10.333], [-3.506, 1.796, -10.075], [-1.43, -0.646, -10.148], [-6.301, 1.79, -10.187], [-4.85, 4.64, -9.993], [-5.205, -1.303, -9.848], [-1.641, 4.679, -8.326], [-1.619, -0.89, -8.21], [-3.272, 1.907, -8.14], [-6.458, -3.783, -8.154], [-6.457, 1.872, -8.2], [-4.859, 4.67, -8.116], [-4.839, -0.978, -7.957], [-1.618, 2.826, -7.57], [-3.19, 5.647, -7.574], [-3.223, 0.022, -7.494], [-1.599, 8.392, -7.51], [-4.883, 2.786, -7.444], [-6.517, 0.001, -7.52], [-4.88, -2.861, -7.408], [-4.859, -2.819, -5.471], [-6.496, 0.007, -5.556], [-3.228, 0.009, -5.525], [-4.859, 2.808, -5.503], [-0.001, -0.007, -5.548], [-1.616, 2.816, -5.592], [-3.228, 5.613, -5.598], [-6.503, -3.749, -4.896], [-1.626, 4.671, -4.904], [-4.863, -0.92, -4.909], [-6.485, 1.867, -4.889], [-1.619, -0.945, -4.902], [-3.22, 1.877, -4.9], [-4.831, 4.685, -4.892], [-6.478, -3.74, -2.929], [-1.619, 4.675, -2.929], [-4.858, -0.935, -2.929], [-6.478, 1.87, -2.929], [-1.619, -0.935, -2.929], [-3.239, 1.87, -2.929], [-4.858, 4.675, -2.929], [-4.858, -2.805, -2.296], [-6.478, 0.0, -2.296], [-3.239, 0.0, -2.296], [-4.858, 2.805, -2.296], [0.0, 0.0, -2.296], [-1.619, 2.805, -2.296], [-3.239, 5.61, -2.296], [-4.858, -2.805, -0.316], [-6.478, 0.0, -0.316], [-3.239, 0.0, -0.316], [-4.858, 2.805, -0.316], [0.0, 0.0, -0.316], [-1.619, 2.805, -0.316], [-3.239, 5.61, -0.316], [-6.478, -3.74, 0.316], [-1.619, 4.675, 0.316], [-4.858, -0.935, 0.316], [-6.478, 1.87, 0.316], [-1.619, -0.935, 0.316], [-3.239, 1.87, 0.316], [-4.858, 4.675, 0.316], [-6.478, -3.74, 2.296], [-1.619, 4.675, 2.296], [-4.858, -0.935, 2.296], [-6.478, 1.87, 2.296], [-1.619, -0.935, 2.296], [-3.239, 1.87, 2.296], [-4.858, 4.675, 2.296], [-4.858, -2.805, 2.929], [-6.478, 0.0, 2.929], [-3.239, 0.0, 2.929], [-4.858, 2.805, 2.929], [0.0, 0.0, 2.929], [-1.619, 2.805, 2.929], [-3.239, 5.61, 2.929], [-4.81, -2.798, 4.893], [-6.406, 0.03, 4.989], [-3.265, 0.061, 4.92], [-4.859, 2.793, 4.996], [-0.052, -0.06, 4.896], [-1.594, 2.82, 4.878], [-3.332, 5.612, 4.921], [-6.434, -3.735, 5.53], [-1.63, 4.725, 5.278], [-4.774, -0.996, 5.618], [-6.538, 1.937, 5.611], [-1.692, -0.869, 5.611], [-3.161, 1.878, 5.623], [-4.938, 4.639, 5.66], [-6.406, -4.113, 7.768], [-6.416, -0.093, 7.57], [-2.052, 3.064, 7.741], [-3.349, 5.953, 7.429], [-4.487, 2.433, 7.673], [-4.803, -1.049, 7.675], [-6.303, 1.82, 7.701], [-2.919, -0.497, 8.205], [-4.61, 4.436, 7.787], [-1.711, 4.918, 7.302], [-0.934, 0.122, 8.705], [-7.106, -2.702, 9.105], [-5.472, -1.61, 9.599], [-1.131, 7.373, 9.848], [-1.736, 1.416, 10.321], [-3.569, 0.313, 9.918], [-4.365, 4.545, 10.034], [-4.519, -2.835, 10.714], [-0.264, 0.383, 11.4], [-2.672, 5.874, 10.421], [-6.373, -0.15, 10.662], [-2.902, 3.109, 11.084], [-5.71, 2.787, 10.703], [-4.745, 1.069, 11.554], [-6.717, 4.154, 12.21], [-1.633, 4.706, 11.871], [-4.17, 4.652, 13.64], [-6.928, 1.361, 13.653], [-3.162, 0.624, 13.942], [-6.447, -2.351, 14.069], [-3.06, 6.943, 14.847], [-2.145, 2.456, 15.957], [-5.528, 0.11, 15.944], [-6.344, 4.718, 15.869], [-3.339, -1.518, 16.867], [-0.415, 0.356, 16.72], [-4.803, 2.701, 16.721], [-1.758, 5.138, 16.796], [-7.359, 2.443, 19.477], [-3.977, 4.68, 18.819], [-6.854, -1.744, 20.152], [-3.623, 0.963, 21.035]]}, "structure_relaxed_in_r2scan": {"lattice_angstrom": [[-1.619, 8.415, 0.0], [-6.478, -5.61, 0.0], [-0.574, 0.484, 36.723]], "species": ["Se", "Se", "Se", "Se", "Se", "Se", "Se", "O", "Y", "Y", "O", "Y", "Y", "O", "O", "Se", "O", "O", "O", "O", "Zn", "Zn", "Zn", "Zn", "Zn", "Zn", "Zn", "O", "O", "O", "O", "O", "O", "O", "Zn", "Zn", "Zn", "Zn", "Zn", "Zn", "Zn", "O", "O", "O", "O", "O", "O", "O", "Zn", "Zn", "Zn", "Zn", "Zn", "Zn", "Zn", "O", "O", "O", "O", "O", "O", "O", "Zn", "Zn", "Zn", "Zn", "Zn", "Zn", "Zn", "O", "O", "O", "O", "O", "O", "O", "Zn", "Zn", "Zn", "Zn", "Zn", "Zn", "Zn", "O", "O", "O", "O", "O", "O", "O", "Zn", "Zn", "Zn", "Zn", "Zn", "Zn", "Zn", "O", "O", "O", "O", "O", "O", "O", "Zn", "Zn", "Zn", "Zn", "Zn", "Zn", "Zn", "Zn", "Zn", "Zn", "Zn", "Zn", "O", "O", "Zn", "O", "O", "O", "O", "Zn", "Y", "Y", "O", "Y", "O", "O", "O", "O", "O", "O", "Y", "Y", "Y", "Se", "Se", "Se", "Se", "Y", "Y", "Y", "Y", "Se", "Se", "Se", "Se", "Y", "Y", "Y", "Y"], "cartesian_positions_angstrom": [[-4.569, -3.798, -18.004], [-1.76, 1.833, -17.788], [-4.959, -0.098, -17.766], [-4.436, -2.008, -14.558], [-0.233, 0.503, -14.884], [-4.597, 2.848, -15.593], [-1.808, 5.434, -15.896], [-6.341, 1.397, -13.022], [-4.725, 0.033, -12.68], [-1.834, 6.249, -13.02], [-3.072, 1.022, -13.476], [-1.317, 2.084, -12.726], [-5.952, 3.556, -13.06], [-1.537, 4.242, -12.243], [-5.86, -4.134, -11.796], [-2.935, -2.006, -11.48], [-1.751, 1.315, -10.645], [-4.878, 0.433, -10.527], [-1.517, 6.707, -10.749], [-4.893, 3.032, -10.944], [-6.491, -3.357, -10.1], [-1.21, 4.737, -10.338], [-3.523, 1.785, -10.085], [-1.431, -0.61, -10.149], [-6.307, 1.814, -10.216], [-4.872, 4.66, -9.997], [-5.192, -1.318, -9.861], [-1.638, 4.681, -8.334], [-1.616, -0.884, -8.196], [-3.276, 1.906, -8.131], [-6.459, -3.78, -8.136], [-6.455, 1.878, -8.197], [-4.86, 4.671, -8.104], [-4.835, -0.974, -7.953], [-1.617, 2.824, -7.586], [-3.197, 5.653, -7.589], [-3.221, 0.028, -7.502], [-1.593, 8.389, -7.515], [-4.883, 2.788, -7.449], [-6.507, 0.006, -7.543], [-4.882, -2.852, -7.408], [-4.858, -2.818, -5.462], [-6.496, 0.007, -5.564], [-3.226, 0.01, -5.522], [-4.858, 2.807, -5.499], [0.001, -0.007, -5.541], [-1.615, 2.82, -5.592], [-3.228, 5.614, -5.6], [-6.502, -3.748, -4.901], [-1.625, 4.674, -4.91], [-4.864, -0.918, -4.915], [-6.484, 1.865, -4.893], [-1.618, -0.944, -4.906], [-3.217, 1.879, -4.904], [-4.829, 4.685, -4.895], [-6.478, -3.74, -2.929], [-1.619, 4.675, -2.929], [-4.858, -0.935, -2.929], [-6.478, 1.87, -2.929], [-1.619, -0.935, -2.929], [-3.239, 1.87, -2.929], [-4.858, 4.675, -2.929], [-4.858, -2.805, -2.296], [-6.478, 0.0, -2.296], [-3.239, 0.0, -2.296], [-4.858, 2.805, -2.296], [0.0, 0.0, -2.296], [-1.619, 2.805, -2.296], [-3.239, 5.61, -2.296], [-4.858, -2.805, -0.316], [-6.478, 0.0, -0.316], [-3.239, 0.0, -0.316], [-4.858, 2.805, -0.316], [0.0, 0.0, -0.316], [-1.619, 2.805, -0.316], [-3.239, 5.61, -0.316], [-6.478, -3.74, 0.316], [-1.619, 4.675, 0.316], [-4.858, -0.935, 0.316], [-6.478, 1.87, 0.316], [-1.619, -0.935, 0.316], [-3.239, 1.87, 0.316], [-4.858, 4.675, 0.316], [-6.478, -3.74, 2.296], [-1.619, 4.675, 2.296], [-4.858, -0.935, 2.296], [-6.478, 1.87, 2.296], [-1.619, -0.935, 2.296], [-3.239, 1.87, 2.296], [-4.858, 4.675, 2.296], [-4.858, -2.805, 2.929], [-6.478, 0.0, 2.929], [-3.239, 0.0, 2.929], [-4.858, 2.805, 2.929], [0.0, 0.0, 2.929], [-1.619, 2.805, 2.929], [-3.239, 5.61, 2.929], [-4.811, -2.803, 4.881], [-6.398, 0.032, 4.97], [-3.261, 0.059, 4.914], [-4.869, 2.799, 4.973], [-0.062, -0.064, 4.88], [-1.605, 2.824, 4.857], [-3.327, 5.585, 4.893], [-6.441, -3.729, 5.564], [-1.621, 4.732, 5.292], [-4.771, -1.005, 5.636], [-6.549, 1.946, 5.629], [-1.687, -0.888, 5.638], [-3.178, 1.887, 5.595], [-4.933, 4.645, 5.689], [-6.412, -4.139, 7.813], [-6.428, -0.096, 7.621], [-1.996, 3.029, 7.692], [-3.343, 5.955, 7.471], [-4.449, 2.42, 7.684], [-4.806, -1.027, 7.666], [-6.278, 1.819, 7.688], [-2.938, -0.458, 8.243], [-4.589, 4.422, 7.805], [-1.711, 4.913, 7.3], [-0.929, 0.097, 8.722], [-7.105, -2.717, 9.104], [-5.482, -1.619, 9.621], [-1.12, 7.369, 9.892], [-1.728, 1.407, 10.35], [-3.57, 0.313, 9.933], [-4.376, 4.538, 10.071], [-4.543, -2.855, 10.719], [-0.249, 0.381, 11.402], [-2.664, 5.858, 10.389], [-6.375, -0.149, 10.66], [-2.892, 3.105, 11.072], [-5.698, 2.781, 10.725], [-4.742, 1.056, 11.579], [-6.716, 4.151, 12.246], [-1.646, 4.697, 11.882], [-4.164, 4.681, 13.606], [-6.925, 1.36, 13.635], [-3.15, 0.606, 13.943], [-6.439, -2.358, 14.055], [-3.042, 6.936, 14.865], [-2.122, 2.449, 15.944], [-5.519, 0.116, 15.926], [-6.343, 4.712, 15.878], [-3.333, -1.526, 16.868], [-0.398, 0.348, 16.728], [-4.778, 2.707, 16.692], [-1.739, 5.117, 16.786], [-7.371, 2.465, 19.484], [-3.983, 4.653, 18.786], [-6.857, -1.709, 20.101], [-3.645, 1.004, 21.036]]}}], "notes_on_the_results": {"notes": ["in cells 1 and 2 one or more of the contact's atoms have at least four O neighbours, as in their oxide, which the mixed layer's thickness can miss; the barrier is that of this reacted interface", "in cells 1 and 2 the two interfaces together hold much more O than the semiconductor's formula gives, as the search could add and remove atoms; a real contact with less O to draw on could have another barrier", "at electron barriers under 0.37 eV the Fermi level is inside r²SCAN's own conduction band, whose electrons may hold the barrier up", "in all of its cells the two crystals have mixed, so the interface isn't abrupt: the barrier there is that of the mixed layer found, and not of the contact's own crystal and face, and the interface energy includes the heat of that reaction, as far as this thin cell and short search let it go", "the search could add or remove atoms at the chemical potentials given, as if from a reservoir, and the interface energy includes what that gained; had the two crystals been their only source, with pure elements left over, the same cells would give −0.88 J/m², or less if those elements reacted in turn", "in cell 2 the thin contact has sheared, changed its structure or lost its order, as most atoms in its middle have left its crystal's sites, and the interface energy includes what that gained"]}, "run_times": ["structure search with the learned potential PET-MAD, 2 runs (114 to 153 atoms): 480 to 690 s each on 16 vCPUs (AMD EPYC).", "r²SCAN relaxation in our DFT code, 2 runs (114 to 153 atoms): 105 to 330 s each on 16 vCPUs (AMD EPYC).", "r²SCAN single point in our DFT code (114 atoms): 443 s on 16 vCPUs (AMD EPYC).", "r²SCAN single point in our DFT code (153 atoms): 303 s on 16 vCPUs (Intel Xeon)."]}